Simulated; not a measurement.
{"formula": "MgFe6Ge6", "space_group": "P6/mmm", "property": "Bader charges", "method": {"name": "r²SCAN, with Bader's analysis of the density", "program": "our DFT code", "known_error": "In our tests on over 100 crystals, our DFT code's and VASP's mean charges of an element differed by 0.01 e in the median, and by about 0.3 e at most, in perchlorates, where our DFT code's match a calculation with all the electrons."}, "notes": ["Sites are numbered by element in the order of the structure's list, and are given only where an element's atoms differ by 0.05 e or more.", "A Bader charge is not an oxidation state: in a salt it's usually smaller, and in an alloy it also counts how the atoms share the space.", "Our own script averages the atoms' charges, and gives any maximum of the density on a bond between two like atoms of a non-metal or metalloid to those atoms.", "Electrons between the atoms, as in an electride, count as an atom's unless the density has a maximum there.", "The remaining notes are on the crystal's structure and ground state.", "r²SCAN puts the magnetic metals Cr, Fe and Co too low in energy beside many of their compounds, so one that has been made can seem unstable, most of all where that element is among its competing phases.", "r²SCAN can give a metal moments that are too large, or that the real one lacks, and can choose the wrong order."], "values": {"mean_charges_e": {"Mg": 1.66, "Fe": 0.14, "Ge": -0.41}, "charges_of_unlike_sites_e": {"Ge1": -0.68, "Ge2": -0.14, "Ge3": -0.42}, "mean_basin_volumes_Å3": {"Mg": 5.8, "Fe": 11.7, "Ge": 17.3}}, "structure": {"cell": {"a": 5.065, "c": 8.099}, "sites": [["Mg", "1a", 0, 0, 0], ["Fe", "6i", 0.5, 0, 0.2489], ["Ge", "2c", "1/3", "2/3", 0], ["Ge", "2d", "1/3", "2/3", 0.5], ["Ge", "2e", 0, 0, 0.3407]], "relaxed_in": "r²SCAN", "starting_structure": "a measured one from the Crystallography Open Database"}, "ground_state": {"method": "r²SCAN", "program": "our DFT code", "energy_above_hull_meV_per_atom": 25, "magnetic_order": "antiferromagnetic"}, "run_times": {"this_property": ["Our DFT code, r²SCAN single point with Bader charges (13 atoms, 600 k-points, spin-polarised): 33 s on 16 vCPUs (AMD EPYC)."]}}